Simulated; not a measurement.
{"formula": "MgO", "space_group": "P4_2/mnm", "property": "refractive index and optical absorption", "method": {"name": "r²SCAN by independent particles, moved to HSE06's gap, without excitons, local fields, phonons or spin–orbit coupling", "program": "dft", "known_error": "In our tests on 54 crystals with direct gaps over 1.2 eV, it missed the refractive index measured below the gap by 3% on average, while Abbe numbers were about a quarter too high, and absorption near the edge was often only half the measured."}, "notes": ["The onsets rest on HSE06's gap, which is too narrow in such oxides, and leave out excitons, which lower a real edge and so take back some of that error: little of it in MgO, and more than all of it in cubic Li₂O.", "The remaining notes are on the crystal's structure and ground state.", "The gap in r²SCAN is typically 20 to 30% too narrow, by our tests."], "structure": {"cell": {"a": 5.499, "c": 3.267}, "sites": [["Mg", "4f", 0.1791, 0.1791, 0], ["O", "4g", 0.1836, 0.8164, 0]], "relaxed_in": "r²SCAN", "starting_structure": "a calculated one from the Alexandria database"}, "values": {"refractive_index_at_long_wavelengths": 1.62, "electronic_permittivity": 2.61, "refractive_index_at_589_nm": 1.64, "refractive_index_at_589_nm_by_polarisation": {"across c": 1.64, "along c": 1.63}, "birefringence_at_long_wavelengths": 0.01, "birefringence_at_589_nm": 0.012, "abbe_number": 43, "onset_of_direct_absorption_at_1_per_μm_eV": 5.17, "onset_above_band_gap_eV": 0.05, "onset_of_direct_absorption_at_10_per_μm_eV": 5.7, "direct_absorption_at_589_nm_per_μm": 0, "efficiency_of_an_ideal_solar_cell_0.5_μm_thick_by_direct_absorption_percent": 0.0}, "measured": ["Measured on MgO (rocksalt, Fm-3m): electronic permittivity 2.95 (single crystal, 295 K, infrared reflectance).", "Measured on MgO (rocksalt, Fm-3m): electronic permittivity 2.94.", "Measured on MgO (NaCl type, Fm-3m): electronic permittivity 2.95 (infrared reflectivity oscillator fit).", "Measured on MgO (periclase, Fm-3m): refractive index 1.735 (at 589 nm).", "Measured on MgO (periclase, Fm-3m): refractive index 1.74 (visible light).", "Measured on MgO (Fm-3m): refractive index 1.7 (approximate).", "Measured on MgO (Fm-3m): refractive index 1.74 (mean index).", "Measured on MgO (Fm-3m): refractive index 1.736 (mean index).", "Measured on MgO (Fm-3m): refractive index 1.736 (visible spectrum).", "Measured on MgO (Fm-3m): refractive index 1.735 (at 589 nm)."], "ground_state": {"method": "r²SCAN", "program": "dft", "energy_above_hull_meV_per_atom": 140, "magnetic_order": "none"}, "notes_on_the_results": {"notes": ["Every transition is moved up by 0.96 eV, which makes the least direct gap 5.13 eV, as in HSE06. That is also its band gap, to within 0.02 eV.", "The transition across r²SCAN's least direct gap, at Γ, is allowed: its Kane energy 2|p|²/m is 5.41 eV, as a mean over polarisations (8.1 across c and 0.00 along c). That is summed over the 3 transitions within about 0.03 eV of the lowest.", "Some polarisation reaches 1 per μm at 5.16 eV, and at 5.44 eV all of them do, a spread of 0.29 eV. By axis, it is first reached at 5.16 eV across c and 5.44 eV along c.", "Up to 12 eV, the mean ε₂, smoothed by 0.1 eV, has peaks of 2.8 at 9.5 eV and 2.9 at 10.2 eV.", "The remaining notes are on the crystal's structure and ground state.", "The crystal lies 140 meV per atom above another structure of this formula, a measured one (COD 9006768) in space group Fm-3m."]}, "run_times": {"this_property": ["HSE06 single point with band energies (8 atoms, 54 k-points, bands at 5 k-points): 8 s on 16 vCPUs (AMD EPYC).", "r²SCAN single point with independent-particle optics (8 atoms, 160 k-points, 80-point k-mesh for the optics, 55 bands, k·p interpolation between the k-points): 23 s on 4 vCPUs (AMD EPYC).", "r²SCAN single point with independent-particle optics (8 atoms, 160 k-points, 1 k-point for the optics, 14 empty bands): 6 s on 4 vCPUs (AMD EPYC).", "Together these used 4.1 vCPU-minutes."]}}